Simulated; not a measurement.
{"formula": "BaCoN3", "space_group": "Cmcm", "property": "orbital make-up of the electronic states", "method": {"name": "r²SCAN, with Löwdin's projections of the states", "program": "our DFT code", "known_error": "In our tests on 61 crystals, our DFT code and VASP agreed within 0.05 eV on a centre and 1 point on a share nine times in ten, but another choice of orbitals often changes a share by 10 to 60% of itself, and typically moves a centre by 0.1 eV, or by 0.3 for an early metal's d and 0.7 for a metal's p."}, "notes": ["Our DFT code projects the states on free atoms' orbitals, made orthogonal by Löwdin's method, and our own script averages over energy, so counts and shares are approximate.", "A shell's centre is the mean energy of the middle 80% of its filled states, over all its element's atoms, and its marks are the means around their 10% and 90% points. Its count includes its share of the bonds, so a formally empty shell has one too.", "What a shell has below the lowest energy that is counted, as in the 2s bands of N, O and F, is left out, so its count can be short.", "Energies are from the Fermi level, and states are counted down to −12 eV, or −17 for Ba 5p. A shell may have gaps between its marks, so its centre is a mean and needn't be a level. Weight in a distant band can pull a mark far out, and the centre too.", "Densities of states are of both spins, and are converged to about 5%, except beside narrow peaks and in dips. Those at the Fermi level are averaged over about 0.1 eV, so beside a steep edge they take in its tail.", "The rest of the states lies in shells that aren't named, such as most elements' outer s, or in no orbital, as between the atoms. Most metals' empty p shells aren't projected on, so their neighbours' counts and shares take in part of that weight.", "The empty d shell of Ba is projected on for the shares, and not for the counts.", "The d shell of Ba is wide enough to take in part of the neighbours' states, so its weight at the Fermi level can be too high.", "These states are calculated without spin–orbit coupling, which would split Ba 5p.", "The remaining notes are on the crystal's structure and ground state.", "r²SCAN can give a metal moments that are too large, or that the real one lacks, and can choose the wrong order."], "caution": "The crystal's structure or ground state is in some doubt; see the notes after the results.", "structure": {"cell": {"a": 4.074, "b": 12.722, "c": 5.754}, "sites": [["Ba", "4c", 0, 0.3825, 0.25], ["Co", "4c", 0, 0.0861, 0.25], ["N", "4a", 0, 0, 0], ["N", "8g", 0.1478, 0.6812, 0.25]], "relaxed_in": "r²SCAN", "starting_structure": "a calculated one from the Alexandria database"}, "values": {"filled_shells": {"Ba 5p": {"electrons_per_atom": 6.0, "centre_eV": -13.49, "lower_mark_eV": -14.3, "upper_mark_eV": -12.1}, "Co 3d": {"electrons_per_atom": 7.4, "centre_eV": -2.86, "lower_mark_eV": -5.9, "upper_mark_eV": -0.7}, "N 2p": {"electrons_per_atom": 3.6, "centre_eV": -5.5, "lower_mark_eV": -8.5, "upper_mark_eV": -1.3}}, "states_at_the_fermi_level_per_eV_per_atom": 0.19, "mean_states_per_eV_per_atom_in_ranges_from_the_fermi_level": {"−1.5 to 0 eV": 0.47, "−0.3 to 0 eV": 0.13, "0 to 0.3 eV": 0.21, "0 to 1.5 eV": 0.49}, "shares_at_the_fermi_level_percent": {"N 2p": 51, "Co 3d": 37, "Ba 5d": 6, "the rest": 6}, "states_at_the_fermi_level_per_eV_per_atom_of_its_element": {"Ba 5d": 0.055, "Co 3d": 0.35, "N 2p": 0.16}}, "ground_state": {"method": "r²SCAN", "program": "our DFT code", "energy_above_hull_meV_per_atom": 19, "magnetic_order": "antiferromagnetic", "kind_of_order_is_decided_in_this_method": false}, "notes_on_the_results": {"notes": ["Within 1.5 eV of the Fermi level the density of states, per eV and atom and averaged over about 0.1 eV, is highest (0.82) at −0.65 eV. It stays above half of that from −1.23 to −0.43 eV. Within 1.5 eV of the Fermi level it is lowest (0.13) at −0.20 eV.", "The remaining notes are on the crystal's structure and ground state.", "The crystal lies 19 meV per atom above another structure of this formula, one from Alexandria in space group C2/m.", "The magnetic order is undecided, since the lowest states are too close to rank with confidence.", "The ground state's bands, in r²SCAN, touch or overlap only slightly, and that functional can close a real gap."]}, "run_times": {"this_property": ["Our DFT code, r²SCAN single point with density of states, 2 runs (20 atoms, 162 k-points, 1,152-point k-mesh for the density of states, spin-polarised): 43 s to 2.0 min each on 16 vCPUs.", "Of these, the runs added for the analysis of the shells (methods run: r²SCAN) used 32 vCPU-minutes.", "Of these, the runs added for the analysis of the Fermi level (methods run: r²SCAN) used 11 vCPU-minutes.", "A calculation may also rest on runs that weren't added for it."]}}